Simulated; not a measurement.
{"property": "formation energy and charge levels of a defect in a 2D semiconductor or insulator", "host": "monolayer MoSi₂N₄ (MoSi₂N₄ type (α₁))", "formula": "MoSi2N4", "defect": "Zn on a site of Si", "symbol": "Zn_Si", "series": ["Atoms on a site of Si, in monolayer MoSi₂N₄, with what is put in changing", "Monolayers with Zn on the site of a cation, with the host changing"], "method": "Plane-wave PAW DFT in our DFT code, on a free-standing monolayer that repeats only in its plane, with no symmetry and no vibrations. r²SCAN+rVV10 made 65 rough relaxations in a cell of 112 sites at one k-point, from different sites, remade bonds, random moves and net spins, and from the lowest neutral shapes among 120 relaxations in a learned potential. The search had no starts from the learned potential PET-MAD. In 3,051 other cases its starts gave a neutral form over 0.1 eV (4% of a typical gap) below the other first starts' in 1.0%, and such a form of another defect in 2.4%. That test covered only neutral states. r²SCAN+rVV10 relaxed the lowest few at each charge in the main cell of 252 sites at Γ, and HSE06, which has no dispersion here, relaxed the lowest few of those, and each charge's shape at the next. r²SCAN+rVV10 also tried HSE06's lowest. rev-vdW-DF2 relaxed only r²SCAN+rVV10's lowest, or failing that HSE06's. Each of these three functionals has its own lattice, which is held. Forces were brought under 0.025 eV/Å. The charges from −2 to +2 were tried. The screened hybrid is a single point on HSE06's structure. It is r²SCAN with a share of exact exchange that follows the sheet's calculated screening, from 10% at short range to 100% at long range. Spin–orbit coupling is only in the values that name it, which are single points with any moment along the normal. Each listed charge's lowest state in the main cell was tested by our DFT code's search for lower electronic states. A charged cell is corrected to a lone defect by our own form of the dielectric-slab correction (after Komsa and others, Phys. Rev. X 4, 031044), with r²SCAN+rVV10's static polarisabilities and the far atoms' potentials.", "lab_check_and_known_error": "This kind missed its lab check for levels, sites and ionisation energies, and passed it for the type of doping. The levels were measured by tunnelling in Mo and W dichalcogenides on substrates, while these sheets are free, and are themselves uncertain by 0.1 to 0.35 eV. With spin–orbit shifts added, HSE06's one-electron levels missed 21 measured depths by 0.30 eV on average (14% of the gap, against a mark of 10%), mostly by being shallower, and ordered 87% of clearly different pairs rightly. Its charge transition levels missed 12 by 0.29 eV (15%), the screened hybrid's by 0.27 (14%), and both ordered only 55% rightly. HSE06 had the measured type of doping in 24 of 26 cases, and the site, shape or spin in 10 of 14, some of them measured on thicker crystals, and two hosts' ionisation energies missed by 3% on average. Before doubtful measurements were set aside those were 25 of 29, 10 of 15 and, for three hosts, 6%. No formation energy was checked against a measurement. In r²SCAN+rVV10, and mostly in Mo and W dichalcogenides, a cell about twice as large moved formation energies and levels by 0.02 eV on average (under 1% of the mean energy or gap), though a shallow carrier's can move by 0.2. In that functional VASP repeated 49 formation energies to 0.02 eV on average (0.7% of their mean size), and 99 levels to under 0.01 eV (0.3% of the gap). In 59 cases from across this kind, a search with three times the starts found an HSE06 state that was over 0.1 eV lower (4% of a typical gap) at 10 of 195 charges, by up to 0.85 eV, though at none in a Mo or W dichalcogenide.", "definitions": "A defect counts as named while its guests stay near their sites and no other atom leaves its own by most of a bond. Other defects of the same atoms, such as swaps, weren't searched in full. Charge transition levels are thermodynamic, between the lowest shapes and spins found at each charge, and include the weakly screened energy of charging a sheet in vacuum. Of the band gaps, only the screened hybrid's and G₀W₀'s have that energy too, so a level just beyond another method's edge (a negative depth) can be inside a free sheet's gap. The screened hybrid's depths can be a few tenths of an eV too large, as its gap is mostly wider than G₀W₀'s and lacks spin–orbit coupling. A substrate or a dielectric would narrow the gap, and make donors and acceptors shallower. A carrier spreads over the cell if its mean weight on the outer half of the atoms is over 60% of that on all. A charge that is only such a carrier isn't counted, and a method that doesn't hold a charge has no value for its levels. A defect that is positive at mid-gap acts as a donor, and one that is negative as an acceptor, while a neutral one may still be a deep trap. There two charges are given where a level lies within 0.1 eV, and a neutral defect's spread carrier counts as given up. The screening length is 2π times the in-plane polarisability. One-electron levels are Kohn–Sham eigenvalues above that method's valence band, aligned by the far atoms with no charge correction. They're among the ten bands on either side of the last filled one, less those that spread over the cell. Without spin or spin–orbit coupling each holds two electrons. HSE06's solid reservoirs have r²SCAN+rVV10's cells, which are scaled to its own minimum unless they hold layers, chains or molecules. In a limit that is rich in one of the host's elements, the monolayer sets the other's, and no further compound is considered. A method in which the monolayer is unstable against its elements has no such limits. Heights count from the bent sheet, and nearest atoms are in Å from the defect's middle, with z along the normal. Moments are Hirshfeld's. A small v is a vacancy.", "notes": ["Zn_Si(-2) fits the model of its charge poorly, so its correction is less sure.", "At the charge +2, r²SCAN+rVV10 didn't hold a further hole at the defect.", "At the charge +1, r²SCAN+rVV10 didn't hold a further hole at the defect."], "host_values": {"lattice_constants_Å": {"HSE06": [2.883], "r²SCAN+rVV10": [2.89], "rev-vdW-DF2": [2.903]}, "bonds_in_HSE06_Å": {"Si–N": [1.73, 1.74], "Mo–N": [2.07]}, "band_gap_eV": {"HSE06": 2.28, "screened hybrid": 2.85, "r²SCAN+rVV10": 1.9, "rev-vdW-DF2": 1.77, "r²SCAN+rVV10 with spin–orbit coupling": 1.9, "G₀W₀ from r²SCAN, on HSE06's structure": 2.65}, "valence_band_from_the_vacuum_eV": {"HSE06": -5.79, "screened hybrid": -6.03, "r²SCAN+rVV10": -5.47, "rev-vdW-DF2": -5.58, "r²SCAN+rVV10 with spin–orbit coupling": -5.47}, "static_screening_length_in_r²SCAN+rVV10_Å": 49.4, "formation_energy_eV_per_formula_unit": {"HSE06": -7.01, "r²SCAN+rVV10": -7.9, "rev-vdW-DF2": -7.17}}, "formation_energy_when_neutral_eV": {"from hcp Zn and diamond-structure Si": {"HSE06": 4.66, "r²SCAN+rVV10": 4.05, "rev-vdW-DF2": 3.81}}, "charge_with_the_Fermi_level_at_mid_gap": {"HSE06": "-1", "screened hybrid": "-1", "r²SCAN+rVV10": "-1", "rev-vdW-DF2": "-1"}, "charges_stable_within_the_gap": {"HSE06": [0, -1, -2], "screened hybrid": [0, -1, -2]}, "charge_transition_levels": [{"transition": "(0/-1)", "from_the_vacuum_eV": {"HSE06": -5.29, "screened hybrid": -5.23, "r²SCAN+rVV10": -5.03, "rev-vdW-DF2": -5.12, "r²SCAN+rVV10 with spin–orbit coupling": -5.03}, "above_the_valence_band_eV": {"HSE06": 0.5, "screened hybrid": 0.79, "r²SCAN+rVV10": 0.44, "rev-vdW-DF2": 0.46, "r²SCAN+rVV10 with spin–orbit coupling": 0.44}, "below_the_conduction_band_eV": {"HSE06": 1.78, "screened hybrid": 2.06, "r²SCAN+rVV10": 1.46, "rev-vdW-DF2": 1.31, "r²SCAN+rVV10 with spin–orbit coupling": 1.46}}, {"transition": "(-1/-2)", "from_the_vacuum_eV": {"HSE06": -4.45, "screened hybrid": -4.39, "r²SCAN+rVV10": -4.25, "rev-vdW-DF2": -4.36, "r²SCAN+rVV10 with spin–orbit coupling": -4.25}, "above_the_valence_band_eV": {"HSE06": 1.35, "screened hybrid": 1.64, "r²SCAN+rVV10": 1.22, "rev-vdW-DF2": 1.22, "r²SCAN+rVV10 with spin–orbit coupling": 1.22}, "below_the_conduction_band_eV": {"HSE06": 0.94, "screened hybrid": 1.21, "r²SCAN+rVV10": 0.68, "rev-vdW-DF2": 0.54, "r²SCAN+rVV10 with spin–orbit coupling": 0.68}}], "agreement_of_the_methods": "HSE06, r²SCAN+rVV10 and rev-vdW-DF2 agree on the sign of the formation energy from the elements, and span 0.85 eV, or 18% of the largest. HSE06, screened hybrid, r²SCAN+rVV10 and rev-vdW-DF2 agree on its charge at mid-gap. From the vacuum, the 4 functionals' (0/-1) levels span 0.26 eV, or 11% of HSE06's gap. From the vacuum, the 4 functionals' (-1/-2) levels span 0.20 eV, or 9% of HSE06's gap.", "states": [{"charge": 0, "method": "HSE06", "net_spin_μB": 0, "structure": "One Zn lies 0.53 Å outwards from a site of Si, with 3 N at 1.89 Å. From it, that site's other neighbours are 1 N at 2.38 Å.", "Bader_charges_e": ["Zn +1.19"], "one_electron_levels_in_the_gap_eV": {"HSE06": ["0.36: empty, 52% on Mo, 41% on N, 6% on Si"], "r²SCAN+rVV10 with spin–orbit coupling": ["0.16 (×2): empty"]}, "nearest_atoms": ["Zn 0.00 0.00 3.53", "N 0.00 0.00 1.15", "N 1.64 -0.95 3.62", "N 0.00 1.89 3.62", "N -1.64 -0.95 3.62", "Si -1.42 2.51 3.02", "Si 1.47 -2.49 3.02", "Si 2.89 -0.02 3.02", "Si 1.42 2.51 3.02", "Si -2.89 -0.02 3.02", "Si -1.47 -2.49 3.02"], "next_states_found": [{"higher_by_eV": {"HSE06": 0.28}, "net_spin_μB": 2, "structure": "One Zn lies 0.69 Å outwards from a site of Si, with 3 N at 1.89 Å. From it, that site's other neighbours are 1 N at 2.53 Å."}]}, {"charge": -1, "method": "HSE06", "net_spin_μB": 1, "structure": "One Zn lies 0.36 Å outwards from a site of Si, with 4 N at 1.91 (×3) and 2.19 Å.", "largest_moments_μB": ["N 0.15", "Mo 0.09", "Mo 0.09", "Mo 0.09"], "Bader_charges_e": ["Zn +1.18"], "one_electron_levels_in_the_gap_eV": {"HSE06": ["0.55: down, empty, 50% on Mo, 44% on N, 5% on Si"], "r²SCAN+rVV10 with spin–orbit coupling": ["0.13: filled", "0.25: empty"]}, "charge_correction_eV": 1.15, "nearest_atoms": ["Zn 0.00 0.00 3.36", "N 0.00 0.00 1.17", "N 0.00 1.89 3.62", "N -1.64 -0.95 3.62", "N 1.64 -0.95 3.62", "Si -1.42 2.51 3.02", "Si 1.47 -2.49 3.02", "Si 2.89 -0.03 3.02", "Si 1.42 2.51 3.02", "Si -2.89 -0.03 3.02", "Si -1.47 -2.49 3.02"]}, {"charge": -2, "method": "HSE06", "net_spin_μB": 0, "structure": "One Zn lies 0.26 Å outwards from a site of Si, with 4 N at 1.93 (×3) and 2.06 Å.", "Bader_charges_e": ["Zn +1.17"], "one_electron_levels_in_the_gap_eV": {"HSE06": ["0.25: filled, 53% on Mo, 39% on N, 6% on Si"], "r²SCAN+rVV10 with spin–orbit coupling": ["0.26 (×2): filled"]}, "charge_correction_eV": 4.54, "nearest_atoms": ["Zn 0.00 0.00 3.26", "N 0.00 0.00 1.20", "N 1.64 -0.95 3.64", "N 0.00 1.89 3.64", "N -1.64 -0.95 3.64", "Si -1.42 2.51 3.02", "Si 1.47 -2.48 3.02", "Si 2.88 -0.03 3.02", "Si 1.42 2.51 3.02", "Si -2.88 -0.03 3.02", "Si -1.47 -2.48 3.02"]}], "run_times": ["r²SCAN+rVV10 single point in our DFT code (112 atoms): 21 s on 4 vCPUs (AMD EPYC).", "r²SCAN+rVV10 rough relaxations of the search, up to eight in turn, in our DFT code, 15 runs (112 atoms): 98 to 1,224 s each on 4 vCPUs (AMD EPYC 9755).", "relaxations with a learned potential, and not DFT (112 atoms): 8 s on one shared H100.", "r²SCAN+rVV10 single point in our DFT code, 5 runs (252 atoms): 46 to 236 s each on 16 vCPUs (AMD EPYC, AMD EPYC 9755).", "r²SCAN+rVV10 relaxation in our DFT code, 7 runs (252 atoms): 117 to 299 s each on 16 vCPUs (AMD EPYC 9755, Intel Xeon 6975P-C).", "HSE06 single point in our DFT code (252 atoms): 15 s on one H200.", "HSE06 relaxation in our DFT code, 6 runs (252 atoms): 16 to 27 s each on one H100.", "HSE06 search for a lower electronic state in our DFT code, 3 runs (252 atoms): 55 to 99 s each on one H100.", "r²SCAN+rVV10 search for a lower electronic state in our DFT code, 3 runs (252 atoms): 596 to 903 s each on 16 vCPUs (AMD EPYC 9755, Intel Xeon 6975P-C).", "screened hybrid single point in our DFT code (252 atoms): 31 s on one H200.", "screened hybrid single point with a search for a lower electronic state in our DFT code, 3 runs (252 atoms): 54 to 149 s each on one H100.", "rev-vdW-DF2 single point in our DFT code (252 atoms): 52 s on 16 vCPUs (AMD EPYC).", "rev-vdW-DF2 relaxation with a search for a lower electronic state in our DFT code, 3 runs (252 atoms): 198 to 504 s each on 16 vCPUs (AMD EPYC 9755).", "r²SCAN+rVV10 spin–orbit single point in our DFT code (252 atoms): 25 s on one H200.", "r²SCAN+rVV10 spin–orbit single point with a search for a lower electronic state in our DFT code, 3 runs (252 atoms): 27 to 64 s each on one H100."]}